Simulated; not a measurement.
{"formula": "Rb3Ac2BiSe6", "space_group": "C2/m", "property": "band gap", "method": {"name": "HSE06, without phonons or spin–orbit coupling, but for the values that name the coupling", "program": "dft", "known_error": "In our tests on 56 compounds of Tl, Pb or Bi, HSE06 without spin–orbit coupling missed the measured gap by 0.5 eV on average, and was usually too wide."}, "notes": ["HSE06's band edges were sought on its k-mesh, at points where the ground state's bands lie at or near their edges, and where its own levels pointed to a narrower gap. So a place that symmetry doesn't fix is usually taken from those bands, and is only rough.", "The change that spin–orbit coupling makes to the gap is from HSE06 made self-consistent with it.", "In our tests on 16 gaps under 4 eV, HSE06 with the coupling was 0.2 eV narrower than measured on average, and it can be 1 eV narrower in an ionic crystal.", "Coordinates of k are in the reciprocal axes of the conventional cell."], "structure": {"cell": {"a": 7.762, "b": 13.444, "c": 8.341, "beta": 108.1}, "sites": [["Rb", "2a", 0, 0, 0], ["Rb", "4g", 0, 0.3328, 0], ["Bi", "2d", 0, 0.5, 0.5], ["Ac", "4h", 0, 0.1666, 0.5], ["Se", "4i", 0.2482, 0, 0.7093], ["Se", "8j", 0.2307, 0.3391, 0.7093]], "relaxed_in": "r²SCAN+rVV10", "starting_structure": "a calculated one from the Alexandria database"}, "values": {"band_gap_eV": 3.5, "gap_type": "indirect", "valence_top_at": "near k = (0.11, 0.33, −0.13)", "conduction_bottom_at": "zone-boundary point k = (0.5, 0.5, −0.5)", "least_direct_gap_eV": 3.63, "least_direct_gap_at": "near k = (0, 0.67, 0)", "band_gap_with_spin_orbit_eV": 2.74, "gap_type_with_spin_orbit": "indirect, but nearly direct", "least_direct_gap_with_spin_orbit_eV": 2.76}, "ground_state": {"method": "r²SCAN+rVV10", "program": "dft", "energy_above_hull_meV_per_atom": 7, "band_gap_eV": 3.08, "band_gap_with_spin_orbit_eV": 2.38, "magnetic_order": "none"}, "run_times": {"this_property": ["HSE06 single point with band energies, 2 runs (12 atoms): 32 s (12 k-points, bands at 5 k-points) and 41 s (18 k-points, bands at 7 k-points) on 32 vCPUs (Intel Xeon).", "HSE06+SOC single point with band energies (12 atoms, 12 k-points, bands at 5 k-points): 17 min on 32 vCPUs (Intel Xeon).", "Together these used 9.7 vCPU-hours."]}}